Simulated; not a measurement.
{"formula": "Pd6AuZn3", "space_group": "P2_1/m", "property": "Mössbauer parameters", "of": {"nucleus": "197Au"}, "method": {"name": "r²SCAN", "program": "dft", "known_error": "Those of linear gold(I) were 11 to 38% too small, and those of square-planar gold(III) up to 1.9 mm/s off, most of all where the measured one is near zero."}, "notes": ["Spin–orbit coupling is left out, which can move the gradients at and beside Au. In our tests it moved some heavy elements' by next to nothing, and Bi's in Bi₂Se₃ by over half."], "structure": {"cell": {"a": 7.98, "b": 4.135, "c": 8.952, "beta": 98.52}, "sites": [["Pd", "2e", 0.0395, 0.25, 0.4002], ["Pd", "2e", 0.225, 0.25, 0.9831], ["Pd", "2e", 0.3488, 0.25, 0.2908], ["Pd", "2e", 0.4334, 0.25, 0.5928], ["Pd", "2e", 0.6776, 0.25, 0.2218], ["Pd", "2e", 0.871, 0.25, 0.809], ["Au", "2e", 0.5503, 0.25, 0.9012], ["Zn", "2e", 0.1459, 0.25, 0.6894], ["Zn", "2e", 0.7437, 0.25, 0.5235], ["Zn", "2e", 0.9529, 0.25, 0.1047]], "relaxed_in": "r²SCAN", "starting_structure": "a calculated one from the Alexandria database"}, "values": {"sites": {"Au": {"isomer_shift_mm_per_s": null, "quadrupole_splitting_mm_per_s": 0.24, "Vzz_1e21_V_per_m2": 2.12, "asymmetry": 0.62, "Vzz_axis": "at 51° to its shortest bond (to Pd)"}}}, "ground_state": {"method": "r²SCAN", "program": "dft", "energy_above_hull_meV_per_atom": 14, "magnetic_order": "none"}, "notes_on_the_results": {"notes": ["The parameters are for atoms at rest. Velocities are for the γ ray of 77.3 keV. The splitting has the sign of eQVzz, for the ground level's tabulated quadrupole moment Q of +547 mb (Stone, IAEA, INDC(NDS)-0833, 2021).", "At Au the isomer shift comes out as +0.77 mm/s.", "At Au, a coarser mesh of k-points changes the quadrupole splitting by 0.02 mm/s.", "By Löwdin's projections in the DFT code, Au's d orbitals hold 9.75 electrons, and dxy + dx²−y² − (dxz + dyz)/2 − dz² is +0.01, with z along the axis of Vzz. These counts move charge from anions to cations, so they compare only between sites with like neighbours, and to about 0.03 electron. A positive imbalance makes Vzz more positive, but uneven p orbitals, which aren't counted, often outweigh it.", "The isomer shift is against a source in Pt, from the density at the nucleus by a straight line that is fitted to the measured shifts of 12 sites. It misses those by nearly a fifth of their range, so the shift isn't given as a value."]}, "run_times": {"this_property": ["r²SCAN single point with electric field gradients (20 atoms, 616 k-points): 1.8 min on 16 vCPUs (Intel Xeon).", "r²SCAN single point with electric field gradients on a coarser k-mesh as a check (20 atoms, 294 k-points): 72 s on 4 vCPUs (Intel Xeon).", "r²SCAN single point (20 atoms, 294 k-points): 51 s on 16 vCPUs (Intel Xeon).", "Together these used 47 vCPU-minutes."]}}